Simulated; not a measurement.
{"formula": "LaCeSe2S", "space_group": "Cmcm", "property": "magnetic ground state among collinear orders", "method": {"name": "r²SCAN+rVV10", "program": "dft", "known_error": "On compounds of Ce, Yb and the actinides in our tests, it told rightly whether a magnet has a net moment or is an antiferromagnet in 29 of 41, and gave moments to 30 of 43 that have no magnetic order. Its competing phases and elements may have used any of our builds. Put on one zero, their energies agreed within 0.13 meV per atom in nine of ten, but about one magnetic run in fifty ended in another state."}, "notes": ["The moments are spins alone, and a site's is that within a sphere whose radius is about 0.4 of its atom's shortest bond.", "The polarisation is averaged over about 0.1 eV.", "r²SCAN leaves the 4f electron of trivalent Ce at the Fermi level, which can make an insulator a metal. A partly filled 4f shell has several states in r²SCAN, and a calculation can end in one that is up to 0.1 eV per atom above the lowest.", "r²SCAN+rVV10 can give a metal moments that are too large, or that the real one lacks, and can choose the wrong order.", "The moment on Ce is the spin alone, without the orbital moment, which opposes the spin and is usually larger."], "caution": "Some of these results are doubtful; see the notes after them.", "values": {"magnetic_order": "ferromagnetic", "kind_of_order_is_decided_in_this_method": false, "net_moment_μB_per_formula_unit": 1.0, "magnetisation_T": 0.083, "site_moments_μB": {"Ce": 0.99}, "list_of_orders": [{"order": "spins opposed in none of the Ce–Ce pairs at 4.18 Å, half at 4.88 Å and none at 7.16 Å", "energy_meV_per_magnetic_atom": -0.4}, {"order": "spins opposed in none of the Ce–Ce pairs at 4.18 Å, all at 4.88 Å and all at 7.16 Å", "energy_meV_per_magnetic_atom": -0.3}, {"order": "spins opposed in none of the Ce–Ce pairs at 4.18 Å, half at 4.88 Å and all at 7.16 Å", "energy_meV_per_magnetic_atom": -0.3}, {"order": "spins opposed in all of the Ce–Ce pairs at 4.18 Å, all at 4.88 Å and half at 7.16 Å", "energy_meV_per_magnetic_atom": -0.3}, {"order": "parallel spins", "energy_meV_per_magnetic_atom": 0}]}, "structure": {"cell": {"a": 4.183, "b": 13.701, "c": 9.767}, "sites": [["La", "4c", 0, 0.262, 0.25], ["Ce", "4a", 0, 0, 0], ["Se", "8f", 0, 0.3532, 0.5655], ["S", "4c", 0, 0.9032, 0.25]], "relaxed_in": "r²SCAN+rVV10", "starting_structure": "a calculated one from the Alexandria database"}, "ground_state": {"method": "r²SCAN+rVV10", "program": "dft", "energy_above_hull_meV_per_atom": 19}, "notes_on_the_results": {"notes": ["By their coarse meshes of k-points, the list's energies can be several meV off.", "The magnetic order is undecided, since the lowest states are too close to rank with confidence. One of them has opposed spins and no net moment, and the values are for another.", "No state is clearly lower than this one, of those found from ten collinear starts. The list's distances and energies, per Ce, are from rougher runs with fewer k-points, on the structure relaxed from parallel spins. With the full k-points, and relaxed only where that promised a gain, the best other state (spins opposed in none of the pairs at 4.18 Å, all at 4.88 Å and all at 7.16 Å) lies 0.1 meV per Ce lower. That is so slight that parallel spins are shown by convention. The list leaves out further states, from −0.2 up.", "The minority spin has a gap of 1.15 eV, with the Fermi level within 0.05 eV of its upper edge.", "The ground state's bands, in r²SCAN+rVV10, touch or overlap only slightly, and that functional can close a real gap."]}}